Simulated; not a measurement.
{"formula": "RbTl2BSe3", "space_group": "P2_1/m", "property": "spin–orbit splittings at the band edges", "method": {"name": "r²SCAN with spin–orbit coupling", "program": "dft", "known_error": "In our tests on 11 semiconductors with no atom heavier than tellurium, r²SCAN's split-off energies were typically 5% under the measured ones (in Carrier and Wei, arXiv:cond-mat/0403409), while its gaps are usually too narrow, and its spin splittings have had only one test against measurement (Sakano et al., arXiv:1205.3005)."}, "notes": ["The bands, and so the gap, were made self-consistent with spin–orbit coupling, with no atom moved.", "The crystal has an inversion, which with time reversal keeps every level twofold, so no band's spins are split.", "Coordinates of k are in the reciprocal axes of the conventional cell.", "The remaining notes are on the crystal's structure and ground state.", "The gap in r²SCAN+rVV10 is typically 20 to 30% too narrow, by our tests.", "With spin–orbit coupling a gap in r²SCAN+rVV10 is usually too narrow, so it needn't be nearer the real one than the gap without."], "values": {"r²SCAN_gap_without_the_coupling_eV": 1.47, "r²SCAN_gap_with_the_coupling_eV": 1.24, "valence_top_at": "zone-boundary point k = (0, 0, 0.5)", "conduction_bottom_at": "zone-boundary point k = (0, 0, 0.5)", "valence_spin_splitting_meV": 0, "valence_spin_splitting_coefficient_α_eV_Å": 0, "conduction_spin_splitting_meV": 0, "conduction_spin_splitting_coefficient_α_eV_Å": 0}, "structure": {"cell": {"a": 5.662, "b": 10.118, "c": 6.98, "beta": 95.5}, "sites": [["Rb", "2e", 0.2175, 0.25, 0.0457], ["Tl", "4f", 0.2563, 0.5464, 0.6526], ["B", "2e", 0.6051, 0.25, 0.7292], ["Se", "2e", 0.3252, 0.25, 0.5388], ["Se", "4f", 0.2671, 0.5817, 0.1732]], "relaxed_in": "r²SCAN+rVV10", "starting_structure": "a calculated one, made by putting other elements into a structure from the Materials Project or the Crystallography Open Database and relaxing it with the learned potential PET-OMat"}, "ground_state": {"method": "r²SCAN+rVV10", "program": "dft", "energy_above_hull_meV_per_atom": 5, "magnetic_order": "none"}, "notes_on_the_results": {"notes": ["Without the coupling, neither edge is a threefold level that lies clear of the other bands, so no split-off energy is given."]}, "run_times": {"this_property": ["r²SCAN single point (14 atoms, 24 k-points): 15 s on 4 vCPUs (Intel Xeon).", "r²SCAN single point (14 atoms, 108 k-points): 7 s on 16 vCPUs (AMD EPYC).", "r²SCAN single point with band energies (14 atoms, 24 k-points, bands at 70 k-points): 7 s on 16 vCPUs (AMD EPYC).", "r²SCAN single point with band energies, 3 runs (14 atoms, 24 k-points): from 21 s (bands at 11 k-points) to 29 s (bands at 28 k-points) on 4 vCPUs (Intel Xeon), summing to 78 s.", "r²SCAN+SOC single point with band energies (14 atoms, 24 k-points, with a search for the band edges over many further k-points): 42 s on 16 vCPUs (Intel Xeon).", "Together these used 21 vCPU-minutes."]}}